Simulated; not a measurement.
{"formula": "Ag3CrF6", "space_group": "R-3c", "property": "phonon spectrum", "method": {"name": "harmonic phonons by finite displacements in r²SCAN+U", "program": "The DFT code for the forces and phonopy 4.13 for the interpolation, with our own scripts for the force constants and sums", "known_error": "In our tests of r²SCAN on magnetic insulators, mostly with a U, the highest optical frequency at Γ, without any longitudinal shift, was typically 1% from the measured one and at worst 35% (17 crystals), and the entropy, which lacks the spins' part, up to 22% too low (4)."}, "notes": ["The force constants are from frozen waves at 4 distinct wavevectors, on a superlattice that is at least 13 Å across.", "The LO–TO splitting is from Born charges and ε∞ found by perturbation theory with PBEsol+U, on the crystal as relaxed in PBEsol+U, with a U of 2.8 eV on Cr, so the longitudinal modes and the highest frequency are less sure than the rest.", "The optical frequencies at Γ are without the shift of the longitudinal modes.", "The sums over the modes are given whether or not the crystal survives to each temperature, and leave out anharmonicity, thermal expansion and the spins' part.", "An instability between the calculated wavevectors could be missed, as could a weak one to a uniform strain.", "The Debye temperature is that of a Debye spectrum with the same mean frequency, and can lie far from the usual one, which rests on the sound waves.", "The dispersion's lines are in the reciprocal axes of the conventional cell, and run from Γ up to the wave that doubles the primitive cell. A point with * is interpolated, which is least sure for the lowest branches, and can make a real mode imaginary. At ζ = 0 the longitudinal modes have their shift for that direction.", "Wavevectors q are in the reciprocal axes of the conventional cell.", "The remaining notes are on the crystal's structure and ground state.", "In our tests on five chlorides and bromides, the gap in r²SCAN with a U was up to 1.5 eV too narrow. We have tested no fluoride, whose gap may be several eV too narrow.", "r²SCAN+U can choose the wrong magnetic order, or give one to a crystal that really has none."], "caution": "The crystal's structure or ground state is in some doubt; see the notes after the results.", "structure": {"cell": {"a": 9.554, "c": 11.011}, "sites": [["Ag", "18e", 0.3476, 0, 0.25], ["Cr", "6b", 0, 0, 0], ["F", "36f", 0.0312, 0.1807, 0.4038]], "relaxed_in": "r²SCAN+U (U = 1 eV on Cr)", "starting_structure": "a calculated one from the Alexandria database"}, "values": {"has_imaginary_modes": false, "highest_frequency_cm-1": 566, "optical_frequencies_at_gamma_cm-1": [32, 57, 60, 60, 60, 62, 62, 67, 67, 70, 71, 71, 71, 90, 93, 93, 97, 97, 121, 121, 121, 134, 134, 134, 137, 155, 155, 175, 175, 202, 202, 209, 210, 240, 243, 243, 244, 251, 266, 266, 277, 277, 285, 311, 311, 431, 431, 449, 449, 485, 498, 498, 502, 512, 512, 512, 517], "highest_longitudinal_frequency_at_gamma_cm-1": 564, "frequencies_at_zone_boundary_cm-1": {"q = (0, 1/2, 1)": [26, 31, 32, 33, 37, 45, 49, 52, 62, 64, 71, 72, 73, 73, 78, 78, 93, 94, 99, 110, 114, 115, 118, 130, 130, 131, 144, 145, 150, 161, 178, 183, 186, 192, 210, 213, 233, 245, 252, 260, 262, 266, 269, 270, 282, 288, 298, 299, 421, 427, 445, 445, 493, 497, 502, 514, 514, 518, 541, 566], "q = (1/2, 0, 1/2)": [28, 28, 32, 32, 44, 44, 62, 62, 66, 66, 69, 69, 74, 74, 78, 78, 83, 83, 101, 101, 108, 108, 114, 114, 132, 132, 150, 150, 170, 170, 184, 184, 187, 187, 208, 208, 242, 242, 251, 251, 255, 255, 271, 271, 296, 296, 300, 300, 433, 433, 439, 439, 497, 497, 504, 504, 516, 516, 547, 547], "q = (0, 0, 3/2)": [35, 35, 35, 35, 35, 35, 67, 67, 67, 67, 74, 74, 76, 76, 76, 76, 94, 94, 111, 111, 111, 111, 119, 119, 126, 126, 150, 150, 150, 150, 184, 184, 184, 184, 210, 210, 246, 246, 257, 257, 257, 257, 269, 269, 290, 290, 290, 290, 428, 428, 428, 428, 511, 511, 520, 520, 532, 532, 532, 532]}, "dispersion_cm-1": {"(ζ, 0, 0)": {"ζ = 0": [0, 0, 0, 32, 57, 59, 60, 60, 62, 62, 67, 70, 71, 71, 71, 72, 90, 93, 93, 97, 97, 121, 121, 121, 134, 134, 137, 139, 155, 170, 175, 196, 202, 203, 209, 210, 240, 243, 243, 244, 251, 266, 266, 277, 280, 285, 311, 323, 431, 431, 449, 449, 485, 498, 502, 504, 512, 512, 517, 564], "ζ = 3/4*": [25, 25, 29, 37, 47, 49, 54, 63, 65, 67, 69, 73, 75, 76, 79, 80, 85, 89, 101, 102, 105, 109, 118, 120, 127, 143, 149, 152, 154, 162, 180, 183, 186, 190, 210, 211, 236, 250, 253, 254, 255, 264, 267, 272, 286, 291, 297, 297, 422, 425, 439, 442, 496, 500, 513, 514, 519, 524, 532, 556], "ζ = 3/2": [26, 31, 32, 33, 37, 45, 49, 52, 62, 64, 71, 72, 73, 73, 78, 78, 93, 94, 99, 110, 114, 115, 118, 130, 130, 131, 144, 145, 150, 161, 178, 183, 186, 192, 210, 213, 233, 245, 252, 260, 262, 266, 269, 270, 282, 288, 298, 299, 421, 427, 445, 445, 493, 497, 502, 514, 514, 518, 541, 566]}, "(ζ, ζ, 0)": {"ζ = 0": [0, 0, 0, 32, 57, 59, 60, 60, 62, 62, 67, 70, 71, 71, 71, 72, 90, 93, 93, 97, 97, 121, 121, 121, 134, 134, 137, 139, 155, 170, 175, 196, 202, 203, 209, 210, 240, 243, 243, 244, 251, 266, 266, 277, 280, 285, 311, 323, 431, 431, 449, 449, 485, 498, 502, 504, 512, 512, 517, 564], "ζ = 1/3*": [21, 29, 34, 35, 37, 50, 53, 57, 64, 67, 69, 71, 73, 75, 78, 83, 83, 85, 99, 101, 110, 114, 116, 121, 131, 131, 146, 150, 158, 172, 181, 184, 185, 191, 209, 211, 236, 247, 249, 253, 259, 262, 263, 277, 287, 295, 300, 300, 422, 429, 444, 444, 493, 499, 504, 510, 515, 518, 533, 565], "ζ = 1/2": [26, 31, 32, 33, 37, 45, 49, 52, 62, 64, 71, 72, 73, 73, 78, 78, 93, 94, 99, 110, 114, 115, 118, 130, 130, 131, 144, 145, 150, 161, 178, 183, 186, 192, 210, 213, 233, 245, 252, 260, 262, 266, 269, 270, 282, 288, 298, 299, 421, 427, 445, 445, 493, 497, 502, 514, 514, 518, 541, 566]}, "(0, 0, ζ)": {"ζ = 0": [0, 0, 0, 32, 57, 59, 60, 60, 62, 62, 67, 67, 71, 71, 71, 75, 90, 93, 93, 97, 97, 121, 121, 121, 134, 134, 134, 151, 155, 155, 175, 175, 202, 202, 209, 210, 240, 243, 243, 244, 253, 266, 266, 277, 277, 285, 311, 311, 431, 431, 449, 449, 498, 498, 502, 512, 512, 512, 517, 528], "ζ = 3/4*": [23, 24, 24, 47, 50, 50, 56, 56, 59, 67, 67, 68, 76, 78, 78, 85, 90, 90, 99, 99, 102, 113, 114, 114, 133, 146, 146, 156, 157, 157, 178, 178, 193, 193, 209, 210, 236, 249, 249, 254, 264, 264, 264, 273, 282, 282, 302, 302, 426, 426, 440, 440, 496, 503, 503, 513, 518, 534, 537, 537], "ζ = 3/2": [35, 35, 35, 35, 35, 35, 67, 67, 67, 67, 74, 74, 76, 76, 76, 76, 94, 94, 111, 111, 111, 111, 119, 119, 126, 126, 150, 150, 150, 150, 184, 184, 184, 184, 210, 210, 246, 246, 257, 257, 257, 257, 269, 269, 290, 290, 290, 290, 428, 428, 428, 428, 511, 511, 520, 520, 532, 532, 532, 532]}}, "density_of_states": {"bin_width_cm-1": 40, "percent_of_modes": [7, 19, 13, 9, 8, 5, 12, 7, 0, 0, 5, 2, 10, 3, 0]}, "mean_frequency_cm-1": 215, "mean_frequency_by_element_cm-1": {"Ag": 80, "Cr": 331, "F": 262}, "debye_temperature_of_the_mean_frequency_K": 412, "widest_gap_cm-1": 98, "branch_groups": [{"branches": 36, "range_cm-1": [0, 213], "kinetic_energy_percent": {"Ag": 49, "F": 45}}, {"branches": 12, "range_cm-1": [233, 323], "kinetic_energy_percent": {"F": 89}}, {"branches": 4, "range_cm-1": [421, 449], "kinetic_energy_percent": {"F": 99}}, {"branches": 8, "range_cm-1": [485, 566], "kinetic_energy_percent": {"F": 66, "Cr": 34}}], "zero_point_energy_meV_per_atom": 39.9, "vibrational_free_energy_meV_per_atom": {"50 K": 39, "100 K": 34, "200 K": 13, "298 K": -17, "600 K": -150, "1000 K": -384}, "vibrational_entropy_J_per_K_mol_atoms": {"50 K": 5.8, "100 K": 13.4, "200 K": 25.2, "298 K": 33.6, "600 K": 49.9, "1000 K": 62.3}, "isochoric_heat_capacity_J_per_K_mol_atoms": {"50 K": 8.1, "100 K": 14.0, "200 K": 19.8, "298 K": 22.1, "600 K": 24.1, "1000 K": 24.6}, "isochoric_specific_heat_at_298_K_J_per_g_K": 0.452, "mean_on_site_force_constant_N_per_m": {"Ag": 54, "Cr": 438, "F": 101}, "rms_displacement_along_one_axis_at_298_K_Å": {"Ag": 0.179, "Cr": 0.146, "F": 0.195}, "rms_displacement_along_one_axis_at_0_K_Å": {"Ag": 0.052, "Cr": 0.045, "F": 0.075}, "rms_displacement_by_axis_at_298_K_Å": {"Ag": {"c": 0.174, "perpendicular to c": 0.182}, "Cr": {"c": 0.149, "perpendicular to c": 0.144}, "F": {"c": 0.187, "perpendicular to c": 0.199}}}, "ground_state": {"method": "r²SCAN+U", "program": "dft", "energy_above_hull_meV_per_atom": 26, "magnetic_order": "ferromagnetic", "kind_of_order_is_decided_in_this_method": false}, "notes_on_the_results": {"notes": ["The zone's boundary is listed only where a wave doubles the cell. The softest mode there has 71% of its kinetic energy on Ag and 20% on F, and moves the atoms mostly perpendicular to c. Ag moves furthest.", "The forces are those of its calculated ferromagnetic order at 0 K.", "The remaining notes are on the crystal's structure and ground state.", "The magnetic order is undecided, since the lowest states are too close to rank with confidence.", "The gap depends on the order: in r²SCAN+U and on the same k-points, another state, with opposed spins and no net moment, has a gap that is 0.06 eV wider."]}, "run_times": {"this_property": ["r²SCAN+U single point, 50 runs (spin-polarised): from 17 s (20 atoms, 128 k-points) to 3.6 min (40 atoms, 64 k-points) on 16 vCPUs, summing to 86 min.", "PBEsol+U single point, 2 runs (20 atoms, spin-polarised): 13 s (32 k-points) and 24 s (175 k-points) on 4 vCPUs (AMD EPYC).", "PBEsol+U relaxation (20 atoms, 32 k-points, spin-polarised, 14 steps): 49 s on 4 vCPUs (AMD EPYC).", "PBEsol+U relaxation (20 atoms, 54 k-points, spin-polarised, 2 steps): 10 s on 16 vCPUs (AMD EPYC).", "PBEsol+U single point with band energies, 3 runs (20 atoms, 175 k-points, spin-polarised): from 11 s (bands at 10 k-points) to 19 s (bands at 41 k-points) on 16 vCPUs (AMD EPYC), summing to 42 s.", "PBEsol+U DFPT permittivity and Born charges with their ground state (20 atoms, 100 k-points, further k-points of its own for the field's response, spin-polarised): 61 s on 16 vCPUs (AMD EPYC).", "phonopy, phonon spectrum and thermal properties from given force constants (20 atoms): 3 s on 4 vCPUs (AMD EPYC).", "phonopy, phonon density of states from given force constants (20 atoms): 2 s on 4 vCPUs (AMD EPYC).", "phonopy, phonon dispersion from given force constants (20 atoms): 2 s on 4 vCPUs (AMD EPYC).", "Together these used 24 vCPU-hours."]}}